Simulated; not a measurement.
{"formula": "Cs2CuCl4", "space_group": "Pnma", "property": "the elastic constants, and the bulk, shear and Young's moduli, in a hybrid", "method": {"name": "small strains in a hybrid, starting from the crystal as relaxed in PBE0", "program": "dft", "run_in": "PBE0", "as_run": ["The DFT code strained the relaxed crystal in PBE0. Its stresses aren't corrected for its coarse k-mesh, since we make no such correction for a magnetic insulator."], "in_general": "The crystal is strained slightly along each independent direction, in the hybrid that relaxed it and its own magnetic order. Each cell's atoms are relaxed on a coarse k-mesh, and r²SCAN's change of stress on a fine one corrects for that, except in a magnetic or correlated insulator, or where a strain nearly closes r²SCAN's gap. The moduli are Hill's means at 0 K. The DFT code relaxes the crystal and each strained cell's atoms, and gives the stresses. Our own scripts combine them and fit the constants."}, "notes": ["The DFT code strained the relaxed crystal in PBE0. Its stresses aren't corrected for its coarse k-mesh, since we make no such correction for a magnetic insulator."], "caution": "Some of these results are doubtful; see the notes after them.", "structure": {"cell": {"a": 9.965, "b": 7.748, "c": 12.54}, "sites": [["Cs", "4c", 0.0092, 0.25, 0.176], ["Cs", "4c", 0.1338, 0.25, 0.5985], ["Cu", "4c", 0.2299, 0.25, 0.9162], ["Cl", "4c", 0.0087, 0.25, 0.8763], ["Cl", "4c", 0.3434, 0.25, 0.0725], ["Cl", "8d", 0.2126, 0.0136, 0.359]], "relaxed_in": "PBE0", "starting_structure": "a measured one from the Crystallography Open Database"}, "values": {"bulk_modulus_in_GPa": null, "shear_modulus_in_GPa": null, "Young's_modulus_in_GPa": null}, "notes_on_the_results": {"notes": ["Stiffness: a strain of about 1% moves atoms by up to 0.15 Å, too far for the stresses to be taken as linear in it, so there are no reliable elastic constants. The crystal is very soft along that motion, or unstable. Atoms of the site Cl2 move furthest, one of them roughly along b, under the strain ε₁ = +1%, ε₄ = +1.5% (x along a and y in the plane of a and b).", "A linear fit to the stresses all the same gives, in GPa, C₁₁ = 17.4, C₁₂ = 6.3, C₁₃ = 9.3, C₂₂ = 19.5, C₂₃ = 6.8, C₃₃ = 16.6, C₄₄ = −4.4, C₅₅ = 4.6, C₆₆ = 1.6 (atoms relaxed under strains of about 1%, x along a and y in the plane of a and b). By those the crystal would be mechanically unstable. These numbers may be far off, and don't count as results."]}, "run_times": {"this_calculation": ["PBE0 relaxation in a fixed cell for the elastic constants, 7 runs (28 atoms, 12 k-points, spin-polarised): from 86 s (2 steps) to 3.4 min (7 steps) on 32 vCPUs (AMD EPYC), summing to 18 min."]}}